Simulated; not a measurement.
{"formula": "Rb4SnSiSe6", "space_group": "P1", "property": "effective masses", "method": {"name": "r²SCAN+rVV10 without spin–orbit coupling or phonons, as the bare bands' conductivity masses, averaged over each edge's carriers at 300 K", "program": "The DFT code and BoltzTraP2 26.3.1", "known_error": "We have no test on bands as narrow as its holes', whose masses depend strongly on the functional, and whose real carriers often hop as small polarons, while in our tests the electrons' masses of 12 semiconductors were 8% off HSE06's."}, "notes": ["A carrier's mass is the harmonic mean over directions.", "The distance to the next band is the least at one k-point, among the states within 0.1 eV of the edge.", "Spin–orbit coupling on its heavy atoms can change the masses markedly.", "Coordinates of k are in the reciprocal axes of the conventional cell.", "The remaining notes are on the crystal's structure and ground state.", "The gap in r²SCAN+rVV10 is typically 20 to 30% too narrow, by our tests."], "caution": "Some of these results are doubtful; see the notes after them.", "values": {"electron_mass_mₑ": 1.4, "electron_masses_by_direction_mₑ": {"at 4° from c": 0.94, "at 20° from the normal to the bc plane": 1.3, "normal to the ac plane": 3.6}, "electron_density_of_states_mass_mₑ": 1.5, "effective_density_of_conduction_states_at_300_K_per_cm3": 4.7e+19, "conduction_bottom_at": "Γ", "distance_to_the_next_conduction_band_eV": 0.66, "hole_mass_mₑ": 5.4, "hole_masses_by_direction_mₑ": {"at 13° from [11−1]": 3.0, "at 7° from [1−11]": 6.6, "at 16° from [1−1−1]": 16}, "hole_density_of_states_mass_mₑ": 5.8, "effective_density_of_valence_states_at_300_K_per_cm3": 3.5e+20, "valence_top_at": "Γ", "distance_to_the_next_valence_band_eV": 0.01}, "structure": {"cell": {"a": 7.11, "b": 7.703, "c": 8.907, "alpha": 73.39, "beta": 70.14, "gamma": 65.38}, "sites": [["Rb", "1a", 0, 0, 0], ["Rb", "1a", 0.1776, 0.3966, 0.2581], ["Rb", "1a", 0.4266, 0.7525, 0.4467], ["Rb", "1a", 0.7414, 0.6563, 0.8164], ["Sn", "1a", 0.7145, 0.1483, 0.4442], ["Si", "1a", 0.4498, 0.2631, 0.8177], ["Se", "1a", 0.257, 0.5683, 0.8531], ["Se", "1a", 0.3382, 0.1781, 0.6342], ["Se", "1a", 0.4657, 0.0328, 0.0365], ["Se", "1a", 0.701, 0.4028, 0.2023], ["Se", "1a", 0.796, 0.2497, 0.6629], ["Se", "1a", 0.9242, 0.8082, 0.4091]], "relaxed_in": "r²SCAN+rVV10", "starting_structure": "a calculated one from the Open Quantum Materials Database"}, "ground_state": {"method": "r²SCAN+rVV10", "program": "dft", "energy_above_hull_meV_per_atom": 5, "magnetic_order": "none"}, "notes_on_the_results": {"notes": ["With spin–orbit coupling the valence top is at a point near k = (0, 0.37, 0.25), so the holes' masses may differ from these."]}, "run_times": {"this_property": ["r²SCAN+rVV10 single point with band energies, 5 runs (12 atoms, 36 k-points): from 11 s (bands at 74 k-points) to 2.2 min (bands at 296 k-points) on 16 vCPUs, summing to 4.7 min.", "BoltzTraP2, band interpolation and Boltzmann transport (12 atoms, 5 bands, 607 irreducible k-points): 7 s on 4 vCPUs (AMD EPYC).", "Together these used 76 vCPU-minutes."]}}